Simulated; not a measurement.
{"formula": "YbS", "space_group": "Fm-3m", "property": "the elastic constants, and the bulk, shear and Young's moduli, in a hybrid", "method": {"name": "small strains in a hybrid, starting from the crystal as relaxed in B3LYP", "program": "dft", "run_in": "B3LYP", "as_run": ["The DFT code strained the relaxed crystal in B3LYP. Its stresses aren't corrected for its coarse k-mesh, since r²SCAN may not hold this insulator's state."], "in_general": "The crystal is strained slightly along each independent direction, in the hybrid that relaxed it and its own magnetic order. Each cell's atoms are relaxed on a coarse k-mesh, and r²SCAN's change of stress on a fine one corrects for that, except in a magnetic or correlated insulator, or where a strain nearly closes r²SCAN's gap. The moduli are Hill's means at 0 K. The DFT code relaxes the crystal and each strained cell's atoms, and gives the stresses. Our own scripts combine them and fit the constants."}, "caution": "Some of these results are doubtful; see the notes after them.", "structure": {"cell": {"a": 5.784}, "sites": [["Yb", "4a", 0, 0, 0], ["S", "4b", 0.5, 0.5, 0.5]], "relaxed_in": "B3LYP", "starting_structure": "a measured one from the Crystallography Open Database"}, "values": {"bulk_modulus_in_GPa": 54, "shear_modulus_in_GPa": 42, "Young's_modulus_in_GPa": 101}, "notes_on_the_results": {"notes": ["The DFT code strained the relaxed crystal in B3LYP. Its stresses aren't corrected for its coarse k-mesh, since r²SCAN may not hold this insulator's state.", "Elastic constants in GPa (atoms relaxed under strains of about 1%): C₁₁ = 126, C₁₂ = 18.8, C₄₄ = 35.9.", "A polycrystal, by Hill's mean: bulk modulus 54.5 GPa, shear modulus 42.2 GPa, Young's modulus 101 GPa, Poisson's ratio 0.19."]}, "run_times": {"this_calculation": ["B3LYP relaxation in a fixed cell for the elastic constants, 3 runs (2 atoms, 1,024 k-points, 1 step): 21 to 77 s each on 16 vCPUs (AMD EPYC), summing to 2.3 min."]}}